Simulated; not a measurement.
{"formula": "Sr2Np2O7", "space_group": "P2_1/m", "property": "orbital make-up of the electronic states", "method": {"name": "r²SCAN+U (U = 1 eV on Np), with Löwdin's projections of the states", "program": "dft", "known_error": "We haven't tested it with a U on an f shell, and without a U another choice of orbitals often changes a share by 10 to 60% of itself, and typically moves a centre by 0.1 eV, or by 0.3 for an early metal's d and 0.7 for a metal's p."}, "notes": ["The DFT code projects the states on free atoms' orbitals, made orthogonal by Löwdin's method, and our own script averages over energy, so counts and shares are approximate.", "A shell's centre is the mean energy of the middle 80% of its filled states, over all its element's atoms, and its marks are the means around their 10% and 90% points. Its count includes its share of the bonds, so a formally empty shell has one too.", "What a shell has below the lowest energy that is counted, as in the 2s bands of N, O and F, is left out, so its count can be short.", "Energies are from the valence-band top, and states are counted down to −12 eV. A shell may have gaps between its marks, so its centre is a mean and needn't be a level. Weight in a distant band can pull a mark far out, and the centre too.", "The U lowers the filled states of the shell that it acts on and raises the empty ones, so these figures depend on its size.", "In reality the 5f states of Np are much changed by spin–orbit coupling and by correlation, which are left out, so their figures are only a rough guide.", "The shares of the highest filled and the lowest empty state are means over any states that are degenerate with them. Those within 0.3 eV can differ, since a flatter band nearby can outweigh that state.", "The rest of the states lies in shells that aren't named, such as most elements' outer s, or in no orbital, as between the atoms. Most metals' empty p shells aren't projected on, so their neighbours' counts and shares take in part of that weight.", "The empty d shell of Sr is projected on for the shares, and not for the counts.", "The d shells of Sr and Np are wide enough to take in part of the neighbours' states, so their weight in the filled states can be too high.", "The remaining notes are on the crystal's structure and ground state.", "The ground state's moments on neptunium are the spins alone, without the orbital moments that spin–orbit coupling brings. The real moments on neptunium, and their order, may be quite different, or they may vanish.", "With spin–orbit coupling a gap in r²SCAN+U is usually too narrow, so it needn't be nearer the real one than the gap without.", "r²SCAN+U can choose the wrong magnetic order, or give one to a crystal that really has none."], "caution": "The crystal's structure or ground state is in some doubt; see the notes after the results.", "structure": {"cell": {"a": 6.57, "b": 7.988, "c": 6.976, "beta": 110.81}, "sites": [["Sr", "2a", 0, 0, 0], ["Sr", "2e", 0.0184, 0.25, 0.4868], ["Np", "2d", 0.5, 0, 0.5], ["Np", "2e", 0.4906, 0.25, 0.9683], ["O", "2e", 0.1744, 0.25, 0.8678], ["O", "2e", 0.4341, 0.25, 0.6039], ["O", "2e", 0.8131, 0.25, 0.0921], ["O", "4f", 0.1758, 0.5225, 0.397], ["O", "4f", 0.4537, 0.0444, 0.1706]], "relaxed_in": "r²SCAN+U (U = 1 eV on Np)", "starting_structure": "a guess, made by putting other elements into another crystal's structure, and relaxing or resizing it with learned potentials"}, "values": {"filled_shells": {"Np 6d": {"electrons_per_atom": 1.6, "centre_eV": -4.26, "lower_mark_eV": -5.0, "upper_mark_eV": -3.1}, "Np 5f": {"electrons_per_atom": 3.6, "centre_eV": -1.93, "lower_mark_eV": -3.7, "upper_mark_eV": -0.4}, "O 2p": {"electrons_per_atom": 4.8, "centre_eV": -3.38, "lower_mark_eV": -4.7, "upper_mark_eV": -2.0}}, "shares_within_0.3_eV_of_the_valence_band_top_percent": {"Np 5f": 78, "O 2p": 19, "Sr 4d": 1, "Np 6d": 1, "the rest": 1}, "shares_within_0.3_eV_of_the_conduction_band_bottom_percent": {"Np 5f": 88, "O 2p": 8, "Sr 4d": 1, "Np 6d": 1, "the rest": 2}, "shares_of_the_highest_filled_state_percent": {"Np 5f": 73, "O 2p": 25, "the rest": 2}, "shares_of_the_lowest_empty_state_percent": {"Np 5f": 96, "O 2p": 2, "Np 6d": 1}}, "ground_state": {"method": "r²SCAN+U", "program": "dft", "energy_above_hull_meV_per_atom": 0, "magnetic_order": "ferrimagnetic"}, "notes_on_the_results": {"notes": ["The remaining notes are on the crystal's structure and ground state.", "The electrons with a U may settle in several states, and this is the lowest that a search found in this cell."]}, "run_times": {"this_property": ["r²SCAN+U single point with density of states, 2 runs (22 atoms, 4×4×4 k-mesh, 567-point k-mesh for the density of states, spin-polarised): 3.5 to 3.6 min each on 16 vCPUs (Intel Xeon).", "Of these, the runs added for the analysis of the shells (methods run: r²SCAN+U) used 57 vCPU-minutes.", "Of these, the runs added for the analysis of the band edges (methods run: r²SCAN+U) used 56 vCPU-minutes.", "A calculation may also rest on runs that weren't added for it."]}}